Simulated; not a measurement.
{"formula": "AuI", "space_group": "P4_2/ncm", "property": "relaxed structure and ground state", "method": {"name": "r²SCAN-L", "program": "VASP 6.6.1", "in_general": "The crystal is relaxed with density functional theory in VASP, a plane-wave PAW code, using r²SCAN-L, a meta-GGA functional that takes the density's Laplacian in place of the orbitals' kinetic energy, with spin. DFT starts from a learned potential's guess (PET-MAD or PET-OMat) where that lies near the starting structure, and from the starting structure too where the guess goes far. A few collinear magnetic orders are tried wherever a moment survives, and the relaxation keeps the starting symmetry unless such an order lowers it. All this is at 0 K, for perfectly ordered crystals, without zero-point energy, spin–orbit coupling, a Hubbard U or long-range dispersion forces. VASP gives the energies, forces and stresses, and our own optimiser moves the atoms and the cell, with the stress corrected for the finite cutoff. With moments it converges badly in VASP at these settings. In our tests on 16 small magnets a tenth of its runs failed, and only four crystals had a result after four or more hours on 16 CPUs. Four elements that it doesn't take here converged in it to energies that seem too low by over 0.1 eV per atom, and a compound could do the same.", "caveats": ["Spin–orbit coupling, which is left out, may narrow this gap. In our tests on 207 iodides, pooled over methods from PBE and r²SCAN to hybrids and G₀W₀, it took 0.2 eV off the gap in the median, and up to 0.5.", "In our tests this functional took one or more elements, which it isn't run on, to energies that seem too low by over 0.1 eV per atom. A compound could do the same."]}, "structure": {"origin_choice": 2, "cell": {"a": 4.451, "c": 14.264}, "sites": [["Au", "4c", 0, 0, 0.5], ["I", "4e", 0.25, 0.25, 0.1484]], "relaxed_in": "r²SCAN-L", "starting_structure": "a measured one from the Crystallography Open Database", "before_relaxation": {"space_group": "P4_2/ncm", "origin_choice": 2, "cell": {"a": 4.35, "c": 13.73}, "sites": [["Au", "4c", 0, 0, 0.5], ["I", "4e", 0.25, 0.25, 0.153]]}}, "values": {"volume_Å3_per_atom": 35.33, "density_g_per_cm3": 7.61, "formation_energy_eV_per_atom": -0.093, "band_gap_eV": 1.95, "least_direct_gap_eV": 2.13, "magnetic_order": "none"}, "measured": ["Measured at an unlisted temperature: a = 4.350 Å and c = 13.730 Å (Wyckoff, Crystal Structures, volume 1, 1963; COD 9008986). The relaxed volume is 8.8% larger. In the measured cell, the relaxed fractional coordinates put every atom within 0.07 Å of its measured place."], "notes_on_the_results": {"notes": ["Relaxed AuI: space group P4_2/ncm, 8 atoms in the primitive cell, 35.33 Å³ per atom, 7.61 g/cm³", "Neighbours: Au has 2 I at 2.64 Å (180° apart) and 4 Au at 3.15 Å. I has 2 Au at 2.64 Å (73° apart).", "The strongest bonds, judged by their lengths, form layers, and the shortest contact between those is I–I at 4.28 Å.", "Formation energy: −0.093 eV per atom, from fcc Au (space group Fm-3m) and solid I₂ (space group Cmce).", "Magnetism: no moments survive from a start with parallel spins.", "Band gap (r²SCAN-L): 1.95 eV, indirect, from Γ to a point near k = (0.46, 0, 0). The least direct gap is 2.13 eV, at Γ. Spin–orbit coupling, which is left out, may narrow this gap. In our tests on 207 iodides, pooled over methods from PBE and r²SCAN to hybrids and G₀W₀, it took 0.2 eV off the gap in the median, and up to 0.5. Here k is in the reciprocal axes of the conventional cell."]}, "run_times": {"this_calculation": ["VASP, r²SCAN-L single point (8 atoms, 18 k-points, spin-polarised, light settings): 2.2 min on 4 vCPUs (AMD EPYC).", "The learned potential PET-OMat, finite-difference Hessian to precondition DFT's relaxation, 2 runs (8 atoms): 7 to 11 s each on 4 vCPUs.", "VASP, r²SCAN-L relaxation (8 atoms, 18 k-points, 5 steps): 17 min on 4 vCPUs (AMD EPYC).", "VASP, r²SCAN-L relaxation (8 atoms, 100 k-points, 3 steps): 9.4 min on 16 vCPUs (AMD EPYC).", "VASP, r²SCAN-L single point with band energies (8 atoms, 32 k-points, bands at 101 k-points): 5.9 min on 4 vCPUs (Intel Xeon).", "Together these used 4.2 vCPU-hours."]}}